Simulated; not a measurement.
{"property": "capture of carriers at a defect's level", "host": "4H-SiC", "formula": "SiC", "space_group": "P6_3mc", "defect": "As on a site of Si next to an interstitial O", "symbol": "As_Si–O_i", "level": "(0/-1)", "lies_on": "the quasi-cubic site of Si", "method": "Every value is calculated by DFT, and not measured, in our plane-wave PAW DFT code. Each is under its method's name: the screened hybrid HSE06; DD-r²SCAN, which is r²SCAN with a share of 1/ε∞ = 0.151 of unscreened exact exchange; the middle-range hybrid HISS; or plain r²SCAN, whose gap is too narrow. The cell has 160 sites, on r²SCAN's lattice, with a shifted 2×2×2 k-mesh and smooth cutoffs centred on 510 eV (HSE06 and HISS) and 540 eV (DD-r²SCAN and r²SCAN). Each charge's start came from a search of many sites, shapes and spins in r²SCAN and HSE06, on an earlier build. HSE06 relaxed those starts. To find two states that a downhill path joins, one charge's structure is then given the other charge and relaxed. Each method relaxed both states at those spins, and followed each along the line through the minima, with closed shells kept unpolarised. Lower electronic states were searched for at both minima's structures, and not at the other points. The points take a looser SCF tolerance than the default, which moved a test's energy by under 0.2 meV. Where the carrier leaves its orbital on the defect, the difference of the two curves is extended as a straight line. Levels have Kumagai and Oba's correction (Phys. Rev. B 89, 195205), and count from that method's own band edges. The ions beyond the cell are added, as a second vibration that a point charge displaces, to the relaxation energies, Huang–Rhys factors, light, barriers and cross-sections. Cross-sections follow Alkauskas, Yan and Van de Walle (Phys. Rev. B 90, 075202), on each method's anharmonic curves. All take HSE06's electron–phonon coupling with the bands within 26 meV of the edge, uncorrected for the cell's charge, and a point charge's Sommerfeld factor at HSE06's harmonic mean mass. That analysis is by our own code. There is no spin–orbit coupling, dispersion term, vibrational entropy or narrowing of the gap by vibrations.", "lab_check": {"result": "This kind missed most of the marks that were set before it was compared with measurements. Only its levels passed. The figures are HSE06's, mostly for Si, Ge and GaN, and no gate oxide or silicon nitride was checked.", "levels": "Passed in HSE06 and DD-r²SCAN, and missed in the other two. 55 of 57 were found, and missed by 0.13 eV on average (10% of the gap), and by up to 0.67. DD-r²SCAN's missed by 0.13, HISS's by 0.18 and r²SCAN's by 0.28. Differences within a host missed by 0.14 eV, which is 90% of their mean size, though those over 0.2 eV had the right sign in 93% of pairs. The only three in oxides (Ga₂O₃ and ZnO) were all about 0.4 eV too shallow (34 to 71% of their depth). HSE06's gaps of GaN and AlN are 8% too narrow, and the other hybrids' 5 to 16% too wide. Oxides' gaps may be further off.", "relaxation_energies": "Missed. 20 were too large by 0.17 eV on average (53% of the measured mean), as an offset and not a factor, and the other hybrids' were larger still. In GaN about 0.07 eV of that comes from how the measured ones are defined. Changes within a host were good to 28%, and those over 0.1 eV had the right sign in 96% of pairs. Ten phonon energies were 37% too low, largely as they leave out the ions beyond the cell.", "light": "Missed. All 16 energies were too low, by 0.45 eV on average (17%; DD-r²SCAN's missed by 12% and HISS's by 11%) and by up to 1.3 in ZnO, though changes over 0.2 eV within a host all had the right sign. Ten widths in GaN were within 11% on average, but their order was unreliable.", "cross_sections": "Missed badly. 30 of 44 got a value. The 16 that release under three times their relaxation energy were off by a median factor of 10, and by up to 10⁵. The other 14 were off by a median factor of about 6,000, and by up to 10¹⁰ or more, nearly all too low, as were all 7 at attractive centres.", "barriers": "Missed. The cross-sections' own had a value for only 11, which missed by 0.02 eV on average, or as much as their size. Of the 16 classical barriers on the curves, 8 were under 0.1 eV, and the rest were 0.12 to 2.3 eV. So a high barrier or a small cross-section here doesn't show that the real capture is slow."}, "known_error": "A random sample, of 69 levels of 25 defects, was repeated in HSE06 in a cell about twice as large, at one k-point. In gaps over 2 eV the levels moved by 0.3% of the gap on average, the relaxation energies by 1.5% of their mean and the barriers by 5% of theirs. In narrower gaps those were 1.3%, 7% and 27%, the last mostly in a few cases. Cross-sections typically moved under twofold, but at worst by over 10⁵ (in Ge). By the later, fuller set of those repeats, about one in nine distances between the minima, and one in seven Huang–Rhys factors, moved by 10% or more. Searching 26 crossings in all coordinates changed their barriers by about 20% of their mean, and lowered 5 by over 0.1 eV. In a small cell, VASP's HSE06 repeated 172 sums of the two relaxation energies to 0.3% of their mean in the wider gaps, and to 0.5% in the narrower. In one more it ended in another electronic state, and was 55% higher. A barrier that rests on an extended curve is rough. Searching 61 defects again, with three times the random moves, found a lower state at 7 of their 183 stable charges (4%).", "definitions": "Q is the mass-weighted distance along the straight line from the higher charge's minimum (x = 0) to the lower's (x = 1). A charge's relaxation energy is its energy at the other's structure above its own minimum. Its phonon energy is from the cell's curvature along Q about that minimum, and its Huang–Rhys factor counts the phonons in its relaxation. A barrier on the curves is the least classical energy at which the two states meet, with the carrier at its band's edge. Tunnelling or a crossing off the line can make a real activation energy far lower, and a repulsive centre's field adds to it. Marcus's is (released − λ)²/4λ, for the mean relaxation energy λ, where the two are within twofold. A capture is inverted if it releases more than the final charge's relaxation energy. Light's energies are vertical ones, between the level and that band's edge. They're given where they lie in the gap and both charges keep the carrier on the defect, and don't show that it glows. A width is at half height, for a Gaussian. It takes one vibration along the line for all those in the cell, and so is narrower than they would give wherever soft and stiff ones both take part. A cross-section is for direct capture by many phonons alone, into one final structure, and is the coefficient over √(3kT/m), with the density-of-states mass. It leaves out capture through excited or hydrogen-like states, other vibrations, Auger capture and light, so a real one can be far larger. The carrier is taken to be in its band, though many oxides trap holes by themselves. A host's atom between the sites, with an empty site beside it, has sometimes just swung aside by about 1 Å, with its bonds whole. A small v is a vacancy.", "notes_with_values_in_HSE06_unless_they_name_another_method": ["Some of these results are doubtful; see the notes after them."], "band_gap_eV": {"HSE06": 3.14, "DD-r²SCAN": 3.5, "HISS": 3.68, "r²SCAN": 2.61}, "level_above_valence_band_eV": {"HSE06": 0.74, "DD-r²SCAN": 0.91, "HISS": 1.04, "r²SCAN": 0.45}, "distance_between_the_minima_u½Å": {"HSE06": 1.47, "DD-r²SCAN": 2.17, "HISS": 2.66, "r²SCAN": 1.34}, "longest_move_of_an_atom_Å": {"HSE06": 0.21, "DD-r²SCAN": 0.29, "HISS": 0.34, "r²SCAN": 0.18}, "part_of_each_relaxation_energy_from_ions_beyond_the_cell_eV": 0.09, "states": [{"charge": 0, "net_spin_μB": 1, "structure_in_HSE06": "One As lies on a 4-fold site of Si, with 4 C at 1.92 to 1.93 Å. One O lies between the sites, with 3 Si at 1.72 to 1.88 Å and 1 C at 2.07 Å. Those two atoms are 2.82 Å apart.", "relaxation_is_a_rough_one_from_an_extended_curve_in": "r²SCAN", "relaxation_energy_eV": {"HSE06": 0.51, "DD-r²SCAN": 0.54, "HISS": 0.81, "r²SCAN": 0.37}, "phonon_energy_meV": {"HSE06": 51, "DD-r²SCAN": 35, "HISS": 32, "r²SCAN": 48}, "Huang_Rhys_factor": {"HSE06": 9.0, "DD-r²SCAN": 14.0, "HISS": 23.0, "r²SCAN": 6.6}}, {"charge": -1, "net_spin_μB": 0, "structure_in_HSE06": "One As lies on a 4-fold site of Si, with 4 C at 1.93 Å. One O lies between the sites, with 3 Si at 1.73 to 1.74 Å. Those two atoms are 2.66 Å apart.", "relaxation_energy_eV": {"HSE06": 1.03, "DD-r²SCAN": 1.51, "HISS": 1.91, "r²SCAN": 0.86}, "phonon_energy_meV": {"HSE06": 62, "DD-r²SCAN": 62, "HISS": 63, "r²SCAN": 61}, "Huang_Rhys_factor": {"HSE06": 16.0, "DD-r²SCAN": 24.0, "HISS": 30.0, "r²SCAN": 13.0}}], "electron_capture": {"reaction": "As_Si–O_i(0) + e⁻ → As_Si–O_i(-1)", "centre": "neutral", "energy_released_eV": {"HSE06": 2.4, "DD-r²SCAN": 2.59, "HISS": 2.64, "r²SCAN": 2.16}, "barrier_rests_on_an_extended_curve_in": "HSE06, DD-r²SCAN and r²SCAN", "barrier_on_the_curves_eV": {"HISS": 0.08}, "emitted_light_eV": {"HSE06": 1.37, "DD-r²SCAN": 1.09, "HISS": 0.73, "r²SCAN": 1.3}, "its_width_at_0_K_eV": {"HSE06": 0.64, "DD-r²SCAN": 0.65, "r²SCAN": 0.6}, "absorbed_light_that_frees_the_carrier_eV": {"HSE06": 2.9, "DD-r²SCAN": 3.14, "HISS": 3.45}, "direct_multiphonon_cross_section_at_300_K_cm²": {"HSE06": 1.5e-19, "DD-r²SCAN": 4.4e-18, "r²SCAN": 1.7e-19}, "its_range_among_the_hybrids_in_decades": 1.5, "in_HSE06": {"coupling_eV_per_u½Å": 0.03, "coupling_taken_at": "As_Si–O_i(0)", "Sommerfeld_factor_at_300_K": 1.0, "coefficient_at_300_K_cm³_per_s": 3e-12, "cross_section_cm²": {"150 K": 6.6e-20, "450 K": 4.7e-19}, "its_activation_energy_near_300_K_eV": 0.06}}, "hole_capture": {"reaction": "As_Si–O_i(-1) + h⁺ → As_Si–O_i(0)", "centre": "attractive", "energy_released_eV": {"HSE06": 0.74, "DD-r²SCAN": 0.91, "HISS": 1.04, "r²SCAN": 0.45}, "barrier_rests_on_an_extended_curve_in": "HSE06, DD-r²SCAN, HISS and r²SCAN", "barrier_on_the_curves_eV": {"HSE06": 0.02, "DD-r²SCAN": 0.02, "HISS": 0.0, "r²SCAN": 0.01}, "emitted_light_eV": {"HSE06": 0.24, "DD-r²SCAN": 0.37, "HISS": 0.23}, "absorbed_light_that_frees_the_carrier_eV": {"HSE06": 1.77, "DD-r²SCAN": 2.42, "HISS": 2.95, "r²SCAN": 1.31}, "doubts_on_the_cross_section": "An attractive centre often captures much faster through its hydrogen-like states.", "direct_multiphonon_cross_section_at_300_K_cm²": {"HSE06": 1.9e-15, "DD-r²SCAN": 3.2e-15, "r²SCAN": 2.2e-15}, "its_range_among_the_hybrids_in_decades": 0.2, "in_HSE06": {"coupling_eV_per_u½Å": 0.0047, "coupling_taken_at": "As_Si–O_i(0)", "Sommerfeld_factor_at_300_K": 13.0, "coefficient_at_300_K_cm³_per_s": 1.7e-08, "cross_section_cm²": {"150 K": 3.7e-15, "450 K": 1.2e-15}, "its_activation_energy_near_300_K_eV": -0.03}}, "agreement_between_methods": {"the_level_lies": {"in the gap's lower half": "HSE06, DD-r²SCAN, HISS and r²SCAN"}, "the_lower_barrier_on_the_curves_is": {"the hole's": "HSE06, DD-r²SCAN, HISS and r²SCAN"}, "the_electron's_capture_is": {"inverted": "HSE06, DD-r²SCAN, HISS and r²SCAN"}, "the_hole's_capture_is": {"inverted": "HSE06, DD-r²SCAN, HISS and r²SCAN"}, "range_of_λ_among_the_hybrids_as_percent_of_its_mean": 57}, "atoms_in_HSE06": {"orbital_that_takes_the_carrier": "By Löwdin's projections at x = 0.5 and one k-point, which can make like atoms differ, it has 32% on C5 (mostly p), 27% on O1 (mostly p) and 5% on C4 (mostly p), and 6% on the half of the atoms that is furthest from the defect.", "bonds_and_near_distances_that_change_most_Å_from_0_to_-1": ["O1–C5 2.07 → 2.30", "Si3–O1 1.875 → 1.727", "Si1–C5 2.072 → 1.947", "Si1–C9 1.917 → 1.987", "C10–Si2 1.913 → 1.979", "Si2–C5 1.979 → 1.934", "C4–Si4 1.890 → 1.846"], "columns": "atom | place at x = 0, in Å from the defect's middle | move to x = 1, in Å | moments at x = 0 and 1, in μB | Bader charges likewise", "nearest_atoms": ["O1 | -0.07 -0.93 -1.06 | 0.15 0.10 0.12 | 0.28 0.00 | -1.55 -1.76", "As1 | 0.07 0.93 1.06 | 0.02 -0.01 0.00 | 0.00 0.00 | 1.45 1.44", "Si1 | 0.15 -2.60 -1.43 | -0.07 0.10 -0.02 | 0.04 0.00 | 2.89 2.90", "Si2 | -1.42 0.07 -1.47 | 0.07 -0.09 0.00 | 0.03 0.00 | 2.91 2.91", "Si3 | 1.51 -0.03 -1.51 | 0.00 0.00 0.04 | 0.01 0.00 | 2.88 2.91", "C1 | -1.55 0.07 0.47 | 0.01 -0.01 0.01 | 0.00 0.00 | -2.30 -2.29", "C2 | 0.08 2.75 0.42 | 0.00 -0.01 0.00 | 0.00 0.00 | -2.37 -2.38", "C3 | 0.08 0.94 2.98 | 0.00 0.00 0.00 | 0.00 0.00 | -2.39 -2.40", "C4 | 1.65 0.03 0.43 | 0.07 0.04 0.05 | 0.03 0.00 | -2.29 -2.29", "C5 | -1.58 -1.77 -2.19 | 0.01 -0.04 0.01 | 0.33 0.00 | -2.38 -2.83", "C6 | 0.08 1.08 -2.17 | 0.01 0.00 -0.02 | 0.00 0.00 | -2.83 -2.83", "C7 | 1.75 -1.81 -2.17 | -0.01 0.01 -0.02 | 0.00 0.00 | -2.83 -2.83", "C8 | 0.09 -2.71 0.49 | -0.01 0.01 0.00 | 0.00 0.00 | -2.81 -2.81", "Si4 | 3.18 0.94 1.06 | 0.03 0.02 0.03 | 0.01 0.00 | 2.87 2.88", "C9 | 0.09 -4.39 -2.09 | 0.00 0.02 0.01 | 0.01 0.00 | -2.84 -2.83", "C10 | -3.00 0.94 -2.09 | 0.02 -0.02 0.01 | 0.01 0.00 | -2.85 -2.84"]}, "curves_in_HSE06": {"columns": "x | Q in u½Å | the cell's energy in eV above its own minimum, of As_Si–O_i(0) | of As_Si–O_i(-1). Brackets mark a point that the curve leaves out, as one charge's electrons are changing their state there or before it, and a dash one that wasn't obtained.", "points": ["-2.04 | -3.00 | 2.040 | –", "-1.40 | -2.05 | 1.352 | (4.277)", "-0.92 | -1.35 | 0.602 | (3.150)", "-0.47 | -0.69 | 0.157 | 1.965", "0.00 | 0.00 | 0.000 | 0.939", "0.25 | 0.37 | 0.040 | 0.535", "0.50 | 0.73 | 0.151 | 0.241", "0.75 | 1.10 | 0.299 | 0.061", "1.00 | 1.47 | (0.419) | 0.000", "1.38 | 2.03 | (0.684) | 0.145", "1.77 | 2.60 | (1.182) | 0.608", "2.16 | 3.17 | – | 1.409", "2.56 | 3.76 | – | 2.612"]}, "host_crystal": {"primitive_cell_Å": ["3.0779 0.0000 0.0000", "-1.5390 2.6655 0.0000", "0.0000 0.0000 10.0772"], "supercell_matrix": [[0, 4, 0], [2, -1, -1], [-5, -2, 0]], "nearest_image_Å": 12.3, "means_over_directions_in_r²SCAN": {"optical_permittivity": 6.64, "static_permittivity": 10.0, "mean_longitudinal_optical_phonon_meV": 121}, "masses_of_one_band_and_valley_in_HSE06": {"electron": {"density_of_states": 0.35, "harmonic_mean": 0.34}, "hole": {"density_of_states": 1.6, "harmonic_mean": 0.68}}}, "notes_on_the_results": {"notes_with_values_in_HSE06_unless_they_name_another_method": ["This As_Si–O_i(0) lies 0.59 eV above the lowest that was found at that charge, and so is metastable. The level between the two charges' lowest states is at 1.33 eV from the valence band's edge.", "As_Si–O_i(0) is never the lowest charge (a negative U), by at least 0.84 eV: +1 and -1 are equal at 2.17 eV from the valence band's edge.", "In HSE06, DD-r²SCAN and HISS the carrier changes its orbital on the defect between the minima. The curves keep to one orbital, so barriers beyond that change are less sure.", "In HISS an atom ended over 0.25 Å from its start, so the values are for another structure than HSE06's."]}, "run_times": ["HSE06 relaxation and search for lower electronic states in our DFT code, 4 runs (161 atoms): 29 to 51 s each on one H100.", "HSE06 in our DFT code: both charges' relaxations, the points of both curves, and the searches for lower electronic states (161 atoms): 275 s on one H100.", "HSE06 relaxation of the perfect supercell, and band edges in the primitive cell, in our DFT code (160 atoms): 17 s on one H200.", "HSE06 electron–phonon couplings with the band edges in our DFT code (161 atoms): 146 s on one H100.", "DD-r²SCAN in our DFT code: both charges' relaxations, the points of both curves, and the searches for lower electronic states (161 atoms): 383 s on one H100.", "DD-r²SCAN relaxation of the perfect supercell, and band edges in the primitive cell, in our DFT code (160 atoms): 22 s on one H200.", "HISS in our DFT code: both charges' relaxations, the points of both curves, and the searches for lower electronic states (161 atoms): 319 s on one H100.", "HISS relaxation of the perfect supercell, and band edges in the primitive cell, in our DFT code (160 atoms): 24 s on one H200.", "r²SCAN in our DFT code: both charges' relaxations, the points of both curves, and the searches for lower electronic states (161 atoms): 1,465 s on 32 vCPUs (Intel Xeon 6975P-C).", "r²SCAN relaxation of the perfect supercell, and band edges in the primitive cell, in our DFT code (160 atoms): 27 s on 32 vCPUs (AMD EPYC)."]}